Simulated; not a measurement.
{"formula": "BiAsTeSe2", "space_group": "R3m", "property": "effective masses", "method": {"name": "r²SCAN+rVV10 without spin–orbit coupling or phonons, as the bare bands' conductivity masses, averaged over each edge's carriers at 300 K", "program": "The DFT code and BoltzTraP2 26.3.1", "known_error": "In our tests on two lead chalcogenides, of whose gaps spin–orbit coupling takes much, masses without it were about four times the measured ones or more."}, "notes": ["A carrier's mass is the harmonic mean over directions.", "The distance to the next band is the least at one k-point, among the states within 0.1 eV of the edge.", "The remaining notes are on the crystal's structure and ground state.", "The ground state's two gaps alone don't show whether spin–orbit coupling has inverted the bands.", "Without spin–orbit coupling, the gap in r²SCAN+rVV10 of a compound of Pb, Bi or Po can be far wider than the real one, as it is in PbTe and Bi₂Te₃.", "With spin–orbit coupling a gap in r²SCAN+rVV10 is usually too narrow, unless the bands are inverted, so it needn't be nearer the real one than the gap without."], "caution": "Some of these results are doubtful; see the notes after them.", "structure": {"cell": {"a": 4.049, "c": 29.335}, "sites": [["Bi", "3a", 0, 0, 0], ["As", "3a", 0, 0, 0.21], ["Te", "3a", 0, 0, 0.8235], ["Se", "3a", 0, 0, 0.3888], ["Se", "3a", 0, 0, 0.601]], "relaxed_in": "r²SCAN+rVV10", "starting_structure": "a calculated one, made by putting other elements into a structure from the Materials Project or the Crystallography Open Database and relaxing it with the learned potential PET-OMat"}, "values": {"electron_mass_mₑ": 0.14, "electron_masses_by_direction_mₑ": {"in the ab plane": 0.11, "along c": 0.3}, "electron_density_of_states_mass_mₑ": 0.14, "effective_density_of_conduction_states_at_300_K_per_cm3": 1.3e+18, "conduction_bottom_at": "Γ", "distance_to_the_next_conduction_band_eV": 0.62, "hole_mass_mₑ": 0.32, "hole_masses_by_direction_mₑ": {"in the ab plane": 0.32, "along c": 0.33}, "hole_density_of_states_mass_mₑ": 0.32, "effective_density_of_valence_states_at_300_K_per_cm3": 4.5e+18, "valence_top_at": "Γ", "distance_to_the_next_valence_band_eV": 1.04}, "ground_state": {"method": "r²SCAN+rVV10", "program": "dft", "energy_above_hull_meV_per_atom": 10, "magnetic_order": "none"}, "notes_on_the_results": {"notes": ["Spin–orbit coupling, which is left out, takes much of HSE06's gap, so the real masses may be far from these, and even several times lighter.", "Spin–orbit coupling may invert these bands, which would make these masses false."]}, "run_times": {"this_property": ["r²SCAN+rVV10 single point with band energies, 2 runs (5 atoms, 200 k-points): 15 s (bands at 49 k-points) and 30 s (bands at 185 k-points) on 4 vCPUs (AMD EPYC).", "r²SCAN+rVV10 single point with band energies, 4 runs (5 atoms, 200 k-points): from 9 s (bands at 261 k-points) to 10 s (bands at 320 k-points) on 16 vCPUs (AMD EPYC), summing to 38 s.", "BoltzTraP2, band interpolation and Boltzmann transport (5 atoms, 2 bands, 692 irreducible k-points): 44 s on 4 vCPUs (AMD EPYC).", "Together these used 16 vCPU-minutes."]}}